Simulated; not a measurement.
{"formula": "V2Te2O9", "space_group": "P2_1/c", "property": "point defect", "of": {"defect": "O vacancy", "site": ["O", "4e", 0.1906, 0.6417, 0.9498]}, "method": {"name": "r²SCAN supercell at one k-point, searched from several starting structures in PBEsol, corrected for its size, and set against HSE06's band edges", "program": "VASP 6.6.1, with our DFT code for the band edges and the permittivity, and pydefect 0.10.1 for the correction", "known_error": "Seven anion vacancies' levels were 0.6 eV from measured ones on average; formation energies were 0.5 eV off for Schottky and Frenkel pairs, nearly all in halides, and a like calculation of neutral oxygen vacancies was 0.8 eV off."}, "notes": ["The remaining notes are on the crystal's structure and ground state.", "In our tests on thirteen oxides of pentavalent V, the gap in r²SCAN was from 13% narrower than the measured one to 30% wider, and more often wider."], "caution": "Some of these results are doubtful; see the notes after them.", "values": {"host_band_gap_eV": 3.23, "stable_charges": [2, 1, 0], "further_charges_may_be_stable": true, "transition_levels": [{"charges": "+2/+1", "above_valence_band_eV": 2.1, "below_conduction_band_eV": 1.13}, {"charges": "+1/0", "above_valence_band_eV": null, "below_conduction_band_eV": null}], "formation_energy_with_fermi_level_at_valence_band_top_eV": {"+2": -3.5, "+1": -1.4, "0": null}, "formation_energy_with_fermi_level_in_mid_gap_eV": -0.27, "growth_for_these_energies": {"favours_the_defect": "most", "chemical_potentials_from_elements_at_0_K_eV": {"O": -1.33}, "in_equilibrium_with": ["solid VO(TeO₃) from the Materials Project"]}, "opposite_growth": {"chemical_potentials_from_elements_at_0_K_eV": {"O": -1.1}, "in_equilibrium_with": ["O₂ gas at 1000 K and 1 bar"], "adds_to_formation_energy_eV": 0.23}, "unpaired_electrons": {"+2": 0, "+1": 1}, "capture_of_a_carrier": {"charge_before": 1, "captures": "hole", "zero_phonon_line_eV": 2.1, "relaxation_energy_eV": 0.86, "mean_phonon_energy_meV": 74, "huang_rhys_factor": 11.7, "classical_barrier_to_nonradiative_capture_eV": 0.44, "emission_peak_if_radiative_eV": 1.24, "emission_width_at_300_K_eV": 0.63}}, "structure": {"cell": {"a": 7.23, "b": 9.583, "c": 10.112, "beta": 93.96}, "sites": [["V", "4e", -0.0012, 0.249, 0.0397], ["V", "4e", 0.2915, 0.537, 0.2645], ["Te", "4e", 0.1377, 0.0205, 0.2881], ["Te", "4e", 0.4565, 0.2207, 0.5623], ["O", "4e", 0.0727, 0.6378, 0.57], ["O", "4e", 0.0611, 0.6394, 0.3058], ["O", "4e", 0.0951, 0.0601, 0.6739], ["O", "4e", 0.1695, 0.1512, 0.4292], ["O", "4e", 0.1906, 0.6417, 0.9498], ["O", "4e", 0.2435, 0.1963, 0.125], ["O", "4e", 0.3472, 0.0422, 0.8983], ["O", "4e", 0.4081, 0.7024, 0.2802], ["O", "4e", 0.4452, 0.0418, 0.6433]], "relaxed_in": "r²SCAN", "starting_structure": "a measured one from the Crystallography Open Database"}, "ground_state": {"method": "r²SCAN", "program": "our DFT code", "energy_above_hull_meV_per_atom": 0, "magnetic_order": "none"}, "notes_on_the_results": {"notes": ["Charges from +2 to 0 were calculated, in a supercell of 104 atoms whose images lie 12.0 Å apart. There, at one mean-value k-point, away from Γ, VASP relaxed six defect structures with PBEsol, and then, with r²SCAN, the best at each charge that the defect held. A relaxation stops, often at its first step in the second functional, once it is predicted to gain under 4 meV more in the first or 8 meV in the second, and that gain is counted. One that runs out of steps may have up to 50 meV left. The size correction (after Kumagai and Oba) uses a static permittivity of 14 to 22 by axis. Of three sites it is on the one that is lowest at a charge of +2, by 0.05 and 0.15 eV in PBEsol. Its other charges were started only there, and on another site its levels may differ. Of the nine sites that O has, only three were calculated.", "Aligned by the mean electrostatic potential, HSE06's valence-band top lies 0.51 eV below r²SCAN's, and its conduction-band bottom 0.56 eV above r²SCAN's, whose gap is 2.16 eV with the supercell's settings. These values leave out spin–orbit coupling, which hardly changes the ground state's gap. Unless it is said below, a deep level stays put while those edges move, so its depth changes by that edge's shift.", "The level (+1/0) isn't given: a further electron may well be held like the one before it, but this method can't show how deeply. It isn't known whether the defect can turn negative.", "At a charge of +2, one O atom nearby moves 2.2 Å, into the empty site (so that the vacancy is then on that atom's site), and then has 1 V at 1.64 Å. At a charge of +1, with one unpaired electron and 75% of the atoms' spin on one V, one O atom nearby moves 2.1 Å, into the empty site (so that the vacancy is then on that atom's site), and then has 1 V at 1.65 Å.", "At a charge of +1 the defect can capture a hole from the valence-band top, which frees 2.10 eV. The atoms then move, by 2.9 amu^½ Å in mass-weighted distance, and give 0.86 eV to phonons, so the emission peaks at 1.24 eV. Of that relaxation, 0.23 eV is the correction for the cell's size, mostly for the ions' polarisation beyond it. The motion and its forces are only those within the cell. By the forces that set off that motion, the phonons' mean energy is 74 meV, and so the Huang–Rhys factor is 12. That makes the band 0.59 eV wide at half its height in the cold, and 0.63 eV at 300 K. The two states' parabolas cross 0.44 eV up, which is the classical barrier to capture without light. Any error in HSE06's gap passes into these energies. Stiff modes rule the phonons' mean energy, so the Huang–Rhys factor is a lower bound. The hole is taken from its band's edge, though by this method it first traps itself in this crystal, by 0.37 eV, which would lower the zero-phonon line by as much. In our tests in GaN, this method's emission peaks were 0.15 to 0.9 eV too low.", "These numbers aren't settled, and are only for information. With the Fermi level at the valence-band top, the formation energy came out at 1.73 eV or less at a charge of 0. A bound isn't a run's energy, but that of the next charge with a weakly bound carrier added.", "O₂ is taken as no richer than at 1000 K and 1 bar, and all else is at 0 K. With the Fermi level less than 1.75 eV above the valence-band top its energy is below zero, so it would form until it had pushed the Fermi level back.", "At a charge of +2 and +1 the vacancy has moved from the site that is named to a neighbouring one, which may be of another kind. Only the nearest neighbours are listed, so longer bonds may be left out. In such a compound of V, HSE06's gap may be too wide as well as too narrow, and the levels' depths err with it. The edges' error also passes into the formation energies of charged states, and of those with a shallow or localised carrier."]}, "run_times": {"this_property": ["Our DFT code, r²SCAN single point (52 atoms, 16 k-points): 13 s on 16 vCPUs (AMD EPYC).", "Our DFT code, HSE06 single point with band energies (52 atoms, 16 k-points, bands at 3 k-points): 6.9 min on 32 vCPUs (AMD EPYC).", "Our DFT code, r²SCAN single point with band energies (52 atoms, 36 k-points, bands at 4 k-points): 22 s on 16 vCPUs (AMD EPYC).", "Our DFT code, r²SCAN DFPT Γ-point phonons, permittivity and Born charges with their ground state (52 atoms, 24 k-points, further k-points of its own for the field's response): 5.8 min on 16 vCPUs (AMD EPYC).", "pydefect, finite-size charge corrections, 9 runs: 2 to 3 s each on 4 vCPUs (AMD EPYC), summing to 22 s.", "Its runs, timed or not, include those on the perfect crystal, and any on an element, but not those behind its hull of competing phases."]}}